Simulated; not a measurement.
{"formula": "Li5AlO4", "space_group": "Pbca", "property": "point defect", "of": {"defect": "interstitial O"}, "method": {"name": "r²SCAN supercell at one k-point, searched from several starting structures in PBEsol, relaxed in VASP, given its energies by single points in our DFT code, corrected for its size, and set against HSE06's band edges", "program": "VASP 6.6.1 for the supercells' structures, with our DFT code for their energies, our DFT code for the band edges and the permittivity, and pydefect 0.10.1 for the correction", "known_error": "This sort of defect wasn't checked systematically, but donors' levels deeper than 0.1 eV were 0.4 eV from measured ones on average, and anion vacancies' 0.6 eV; formation energies were 0.5 eV off for Schottky and Frenkel pairs, nearly all in halides, and a like calculation of neutral oxygen vacancies was 0.8 eV off. All those tests but the oxygen vacancies' had VASP's energies for the supercells, and not our DFT code's. The cells weren't relaxed again in our DFT code, which would usually change the energies only slightly. A capture's relaxation and emission peak are more sensitive to that."}, "notes": ["Charges from +2 to −2 were calculated, in a supercell of 80 atoms whose images lie 8.9 Å apart. There, at one mean-value k-point, away from Γ, VASP relaxed 16 defect structures with PBEsol, and then, with r²SCAN, the best at each charge that the defect held. A relaxation stops, often at its first step in the second functional, once it is predicted to gain under 4 meV more in the first or 8 meV in the second, and that gain is counted. One that runs out of steps may have up to 50 meV left. The size correction (after Kumagai and Oba) uses a static permittivity of 6.5 to 7.0 by axis.", "The remaining notes are on the crystal's structure and ground state.", "The gap in r²SCAN is typically 20 to 30% too narrow, by our tests."], "caution": "Some of these results are doubtful; see the notes after them.", "values": {"host_band_gap_eV": 6.63, "stable_charges": [1, 0, -1, -2], "transition_levels": [{"charges": "+1/0", "above_valence_band_eV": 0.84, "below_conduction_band_eV": 5.79}, {"charges": "0/-1", "above_valence_band_eV": 3.79, "below_conduction_band_eV": 2.84}, {"charges": "-1/-2", "above_valence_band_eV": 4.06, "below_conduction_band_eV": 2.57}], "formation_energy_with_fermi_level_at_valence_band_top_eV": {"+1": 1.07, "0": 1.91, "-1": 5.71, "-2": 9.76}, "formation_energy_with_fermi_level_in_mid_gap_eV": 1.91, "growth_for_these_energies": {"favours_the_defect": "most", "chemical_potentials_from_elements_at_0_K_eV": {"O": -1.1}, "in_equilibrium_with": ["O₂ gas at 1000 K and 1 bar"]}, "opposite_growth": {"chemical_potentials_from_elements_at_0_K_eV": {"O": -5.81}, "in_equilibrium_with": ["solid Li₂O from the Materials Project", "solid Li₃Al₂ from the Materials Project"], "adds_to_formation_energy_eV": 4.71}, "unpaired_electrons": {"+1": 1, "0": 0, "-1": 1, "-2": 0}, "capture_of_a_carrier": {"charge_before": -1, "captures": "hole", "zero_phonon_line_eV": 3.79, "relaxation_energy_eV": null, "mean_phonon_energy_meV": null, "huang_rhys_factor": null, "classical_barrier_to_nonradiative_capture_eV": null, "emission_peak_if_radiative_eV": null, "emission_width_at_300_K_eV": null}}, "structure": {"cell": {"a": 8.909, "b": 9.066, "c": 9.032}, "sites": [["Li", "8c", 0.0992, 0.1445, 0.1269], ["Li", "8c", 0.1026, 0.6589, 0.8816], ["Li", "8c", 0.1315, 0.621, 0.1466], ["Li", "8c", 0.1384, 0.1018, 0.3856], ["Li", "8c", 0.1669, 0.6196, 0.6058], ["Al", "8c", 0.1162, 0.123, 0.8559], ["O", "8c", 0.0005, 0.2425, 0.9632], ["O", "8c", 0.0061, 0.5104, 0.7474], ["O", "8c", 0.2321, 0.243, 0.7519], ["O", "8c", 0.2387, 0.038, 0.9855]], "relaxed_in": "r²SCAN", "starting_structure": "a calculated one from the Materials Project"}, "ground_state": {"method": "r²SCAN", "program": "our DFT code", "energy_above_hull_meV_per_atom": 0, "magnetic_order": "none"}, "notes_on_the_results": {"notes": ["Aligned by the mean electrostatic potential, HSE06's valence-band top lies 0.83 eV below r²SCAN's, and its conduction-band bottom 0.18 eV above r²SCAN's, whose gap is 5.62 eV with the supercell's settings. Unless it is said below, a deep level stays put while those edges move, so its depth changes by that edge's shift.", "The formation energies and levels are from single points in our DFT code with r²SCAN, at the same k-point, on the structures that VASP relaxed: the perfect cell's and the defect's at charges of +1, 0, −1 and −2. The elements' energies are our DFT code's too, as the chemical potentials are. The structures, the spins, the orbitals that decide which states count and the relaxation that follows a capture are VASP's. So are r²SCAN's own gap and band edges above, and the energy by which the perfect crystal traps a carrier, which therefore compares only roughly with the energies here. Any other structure's energy is VASP's, plus the two codes' difference at the nearest of those charges.", "At a charge of −2, it has 2 Al at 1.82 Å and 4 Li at 1.85 to 1.91 Å. At a charge of −1, with one unpaired electron and 88% of the atoms' spin on two O, it has 1 Al at 1.79 Å, 3 Li at 1.81 to 2.22 Å and 1 O at 2.12 Å, and one O atom has moved 0.9 Å away from it. At a charge of 0, it has 1 O at 1.51 Å. At a charge of +1, with one unpaired electron and 66% of the atoms' spin on three O, it has 1 O at 1.44 Å.", "From its element at 0 K, whatever else that would form, it costs 1.10 eV less.", "At a charge of −1 the defect can capture a hole from the valence-band top, which frees 3.79 eV. The energy that the atoms then give to phonons is uncertain, since before they move the captured carrier may lie partly in a band, so it isn't given, and nor is what follows from it. Any error in HSE06's gap passes into these energies. The hole is taken from its band's edge, though by this method it first traps itself in this crystal, by 0.85 eV, which would lower the zero-phonon line by as much.", "O₂ is taken as no richer than at 1000 K and 1 bar, and all else is at 0 K. With the Fermi level less than 1.75 eV below the conduction-band bottom its energy is below zero, so it would form until it had pushed the Fermi level back.", "By this method, the last hole at a charge of +1 is bound hardly more deeply, if at all, than one that traps itself in the perfect crystal, which gains 0.85 eV with its self-interaction avoided. So it may belong or pass to the host, and that charge may not be stable. Each charge's spin was chosen at a k-point that splits degenerate levels, and in PBEsol unless another came close there, so a higher one may be the true one. Only its likeliest places were calculated, so a lower one may have been missed. Only the nearest neighbours are listed, so longer bonds may be left out. HSE06 often makes so wide a gap too narrow, by a few tenths of an eV or, in the widest, by over 2 eV, so levels may lie further from one edge or both than is given, and one just inside the true gap may be missed. The edges' error also passes into the formation energies of charged states, and of those with a shallow or localised carrier."]}, "run_times": {"this_property": ["Our DFT code, r²SCAN single point (80 atoms, 3×3×3 k-mesh): 9 s on 16 vCPUs (AMD EPYC).", "Our DFT code, HSE06 single point (80 atoms, 8 k-points): 1.8 min on 32 vCPUs (AMD EPYC).", "Our DFT code, r²SCAN single point with band energies (80 atoms, 36 k-points, bands at 4 k-points): 13 s on 16 vCPUs (AMD EPYC).", "Our DFT code, r²SCAN DFPT Γ-point phonons, permittivity and Born charges with their ground state (80 atoms, 3×3×3 k-mesh, further k-points of its own for the field's response): 3.8 min on 16 vCPUs (AMD EPYC).", "pydefect, finite-size charge corrections, 16 runs: 2 to 4 s each on 4 vCPUs (Intel Xeon), summing to 37 s.", "Our DFT code, r²SCAN single point, 5 runs (1 k-point): from 9 s (80 atoms) to 42 s (81 atoms, spin-polarised, charged cell) on 4 vCPUs (Intel Xeon), summing to 2.1 min.", "Its runs, timed or not, include those on the perfect crystal, and any on an element, but not those behind its hull of competing phases."]}}